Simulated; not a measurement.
{"fragment": "WO2", "formula": "WO2", "covered_by": "Si*, 21 in the cell, or 16.9 a nm²", "face": "tetragonal WSi₂(112)", "about": "Part of a network of reactions for the thermal atomic layer deposition of WSi2 on itself. The slab was cut from the crystal at rev-vdW-DF2's lattice (a = 3.226, c = 7.858 Å), and is 8.4 Å thick, with its lowest 57% of atoms held and Si outermost. In rev-vdW-DF2 it had the lowest surface energy of 19 endings of 9 low-index faces that aren't polar, each in its smallest cell, at chemical potentials midway between those of the film's equilibria with its two neighbouring solids. In rev-vdW-DF2's tests of this slab with Cl, CO and an adatom, a finer k-mesh than the energies' moved an energy of adsorption by up to 0.005 eV (0.3%), a wider cell (where the site was the same) by 0.04 eV (2.4%), and more held layers by 0.09 eV (5.5%), where the percentages are of those energies' mean size. Its outer atoms shift off their symmetric places, in patterns that lie within 0.02 eV a cell of one another. The film is taken to be this form of the crystal, though it may grow in another, or be amorphous.", "method": "Plane-wave PAW DFT in our DFT code. rev-vdW-DF2 made the structures and vibrations, from starts that learned potentials proposed, and r²SCAN+rVV10, optB88-vdW and RPBE are single points on those structures. optB88-vdW is close kin to rev-vdW-DF2, so their agreement shows little. RPBE has no dispersion, so it binds large fragments too weakly, to the slab and to each other. A star marks what is adsorbed. Energies are electronic, with no zero-point energy unless they say so. PET-MAD ran with D3 dispersion. The slab is W24Si60, with its lowest 48 atoms held, in a cell of 1.24 nm² by 27.5 Å, with a dipole correction. Its k-mesh is 2×2 shifted for structures and 3×3 for energies, which are extrapolated from a Gaussian smearing of 0.2 eV. Each energy had a search for lower electronic states. rev-vdW-DF2's also tested for a magnet, and the other methods have spin only where it found one. In a bond or a structure the slab's atoms are marked (s) and the layer's (l), and z is from the slab's highest atom under the layer alone. Atoms count as bonded within 1.22 times the sum of their covalent radii plus 0.1 Å, and hollows of different stacking aren't told apart. Wavenumbers are with the slab held still, so by the reduced mass the stretch of a bond to one of its atoms is too low, by up to about half where that atom is much the lighter. The layer is held still too, so the stretch of a heavy atom's bond to one of its light atoms can be several times too low. The layer serves as the surface. Its atoms stay near their places in the lowest arrangement found in which all touch the slab, and none of the slab's moves by over about 1.8 Å. Each energy is taken against that layer alone. Whatever the equation names is added to the whole layer. Whether such a layer would form, or last at a process's temperature, isn't tested here.", "the_layer_alone_in_rev-vdW-DF2": {"copies_by_their_bonds": {"Si to 1 Si": 10, "Si to 2 Si and 1 W": 6, "Si to 1 Si and 1 W": 2, "Si to 3 Si and 1 W": 1, "Si to 4 Si and 1 W": 1, "no bond to the slab": 1}, "contacts_of_bonding_length_between_copies": {"Si–Si": 33}, "it_rebuilds_the_face": "It moves atoms of the slab by up to about 1.3 Å."}, "known_errors": ["Against 9 binding energies of H, O and small molecules on Ru, Rh and Ir, derived from measurements, the mean absolute error was 0.33 eV (29% of the mean size) in rev-vdW-DF2, 0.49 (43%) in r²SCAN+rVV10, 0.33 (29%) in optB88-vdW and 0.29 (25%) in RPBE. In rev-vdW-DF2, all of them were too strong. RPBE's error is mostly that of NH₃ and two alkanes, which it binds too weakly or not at all. In rev-vdW-DF2, 7 differences between them of over 0.2 eV (0.61 on average) were 25% off, and 100% had the right sign. So rev-vdW-DF2 missed our pass mark (0.2 eV and 25%, with differences under 50% off and 85% right in sign). Trends between faces are barely tested. No measured case had a halogen, a precursor or a large ligand, or was on Mo or a compound.", "In all 26 whole reactions that were checked against tabulated enthalpies (of metal halides, carbonyls and RuO₄), all four methods put the way from the gaseous precursor to the film too far uphill, by a mean 1.6 to 1.9 eV a molecule (47% to 57% of the mean size). Their spread doesn't show this error, and how it's shared among the steps is unknown.", "That check is of clean faces. Among spectators only two values were checked, water's binding among O on Ru and CO's barrier to burning among O on Rh (with 0.44 of a layer, against the measured 0.5), and the mean absolute error was 0.18 eV (20% of the mean size) in rev-vdW-DF2, 0.33 (37%) in r²SCAN+rVV10, 0.18 (21%) in optB88-vdW and 0.27 (30%) in RPBE. These are too few for a pass.", "A lower arrangement may exist. A fragment that is no step's reactant has seldom had such a start.", "Of 161 random states and tops on covered faces, a search twice as long from another seed found one lower by over 0.1 eV for 29 (18%), by 1.12 eV at most, and only a higher one for 25. It found one for 1 of the 2 that had none.", "In 14 random cases with no spin in the narrower cells, VASP's r²SCAN+rVV10 gave the saddles' heights over their two ends within 0.008 eV of this program's on average (1.0% of their mean size), and 0.04 eV at worst."], "search": "The learned potential PET-MAD relaxed 112 starts, and then 64 changes to the lowest. Another learned potential relaxed the lowest again, with more starts. DFT relaxed 4 of the proposed structures.", "reaction": "WO2(g) → WO2*", "its_energy_eV": {"covered": {"rev-vdW-DF2": -4.96, "r²SCAN+rVV10": -5.5, "optB88-vdW": -4.78, "RPBE": -3.66, "range": "1.84 eV, 39% of their mean size (0.72 eV without RPBE)", "signs": "agree"}, "clean": {"rev-vdW-DF2": -5.9, "r²SCAN+rVV10": -6.46, "optB88-vdW": -5.79, "RPBE": -4.9}}, "rise_from_the_clean_face_eV": {"rev-vdW-DF2": 0.94, "r²SCAN+rVV10": 0.95, "optB88-vdW": 1.02, "RPBE": 1.24, "range": "0.30 eV, 29% of their mean size (0.08 eV without RPBE)", "signs": "agree"}, "in_rev-vdW-DF2": {"bonded": "W to 8 Si and 1 W; O to 2 Si; O to 1 Si", "bonded_on_the_clean_face": "W to 5 Si and 2 W; O to 1 Si (×2)", "bonds_to_the_slab_Å": {"W1–Si(s)": [2.45, 2.48], "W1–Si(l)": [2.48, 2.6, 2.62, 2.64, 2.97, 3.14], "W1–W(s)": [3.38], "O2–Si(l)": [1.69, 1.73], "O3–Si(l)": [1.63]}, "own_bonds_Å": {"W1–O2": 2.33, "W1–O3": 2.17}, "bader_charge_e": -2.31, "bader_charges_e": {"W1": 0.67, "O2": -1.59, "O3": -1.38}, "work_function_eV": {"the_layer_alone": 4.44, "with_it": 4.7}, "structure_Å": "W1 0.00 0.00 1.32; O2 0.38 1.65 2.93; O3 -1.16 -0.38 3.11; W(s) 0.29 -1.76 -1.56; Si(s) -0.60 0.64 -0.97; Si(s) 1.89 0.07 -0.29; Si(l) 2.40 -0.66 2.14; Si(l) -2.44 -0.62 2.12; Si(l) 2.11 1.54 3.06; Si(l) -2.00 1.58 0.78; Si(l) -0.47 2.83 2.07; Si(l) 0.65 -2.37 0.96"}, "doubts": ["Some of these results are doubtful; see the notes after them."], "notes_on_the_results": {"doubts": ["WO2* moves an atom of the slab or the layer by 1.26 Å, so it doesn't simply lie on the face as that was cut.", "In rev-vdW-DF2 3 of 4 starts of WO2* didn't stay as they were. The lowest of those moved an atom of the surface by 1.6 Å, 0.60 eV below the given state, which may be short-lived.", "WO2* on the clean face moves distant atoms of the slab by up to 0.41 Å, so its energy may include a change of the face itself."]}, "run_times": ["a search for a fragment's layers with the learned potential PET-MAD (113 atoms): 3,032 s on 16 vCPUs (AMD EPYC).", "anneals by molecular dynamics, and relaxations with a learned potential, and not DFT (105 atoms): 112 s on one shared H100.", "relaxations with a learned potential, and not DFT, 2 runs (105 to 108 atoms): 2 to 25 s each on one shared H100.", "rev-vdW-DF2 relaxation of a slab in our DFT code, 9 runs (105 to 108 atoms): 77 to 825 s each on 16 vCPUs (AMD EPYC, Intel Xeon).", "rev-vdW-DF2 single point on a slab in our DFT code, with a search for lower electronic states, 4 runs (105 to 108 atoms): 21 to 348 s each on 16 vCPUs (AMD EPYC).", "a search for a fragment's poses with the learned potential PET-MAD (108 atoms): 1,012 s on 16 vCPUs (AMD EPYC).", "r²SCAN+rVV10 single point on a slab in our DFT code, with a search for lower electronic states, 2 runs (105 to 108 atoms): 136 to 260 s each on 16 vCPUs (AMD EPYC, Intel Xeon).", "optB88-vdW single point on a slab in our DFT code, with a search for lower electronic states, 2 runs (105 to 108 atoms): 30 to 84 s each on 16 vCPUs (AMD EPYC, Intel Xeon).", "RPBE single point on a slab in our DFT code, with a search for lower electronic states, 2 runs (105 to 108 atoms): 88 to 92 s each on 16 vCPUs (Intel Xeon).", "rev-vdW-DF2 force constants of an adsorbate by finite differences in our DFT code (108 atoms): 367 s on 16 vCPUs (Intel Xeon)."]}